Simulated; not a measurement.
{"formula": "Al2W3O12", "space_group": "Pbcn", "property": "the optical frequencies, with the atoms that move in each", "method": {"name": "lattice dynamics at Γ, starting from the crystal as relaxed in revTPSS", "program": "VASP 6.6.1", "run_in": "revTPSS", "as_run": ["VASP calculated the vibrations at Γ from displacements in revTPSS, for the relaxed crystal."], "in_general": "The harmonic frequencies at the zone centre of the primitive cell are calculated in the ground state's own method and magnetic order, for a metal or an insulator. They leave out the longitudinal shift, anharmonicity and the rest of the zone, so they can't show that a crystal is stable. Against 15 or more crystals' measurements, r²SCAN's and HSE06's highest frequency was typically 2 or 3% off, more if soft. Our DFT code gives the force constants, or VASP the forces on displaced atoms, from which our own scripts take them. The scripts impose the crystal's symmetry and the acoustic sum rule, and find the modes."}, "notes": ["VASP calculated the vibrations at Γ from displacements in revTPSS, for the relaxed crystal."], "structure": {"cell": {"a": 12.766, "b": 9.134, "c": 9.227}, "sites": [["Al", "8d", 0.1186, 0.2503, 0.0331], ["W", "4c", 0, 0.5246, 0.25], ["W", "8d", 0.1443, 0.1059, 0.3824], ["O", "8d", 0.0221, 0.1852, 0.431], ["O", "8d", 0.0668, 0.3637, 0.8778], ["O", "8d", 0.0939, 0.4115, 0.1606], ["O", "8d", 0.1385, 0.0869, 0.9104], ["O", "8d", 0.1664, 0.1394, 0.1943], ["O", "8d", 0.2453, 0.1844, 0.4908]], "relaxed_in": "revTPSS", "starting_structure": "a calculated one from the Materials Project"}, "values": {"lowest_optical_vibration_at_Γ_in_cm⁻¹": 40, "highest_vibration_at_Γ_without_the_longitudinal_shift_in_cm⁻¹": 1036}, "notes_on_the_results": {"notes": ["Optical vibrations at Γ in cm⁻¹, each with the element that has the largest share of its kinetic energy: 40 (79% O), 53 (56% O), 57 (61% W), 58 (65% W), 63 (65% W), 69 (61% W), 69 (65% W), 71 (54% W), 72 (56% W), 74 (64% W), 76 (51% W), 79 (71% W), 88 (54% O), 89 (77% O), 90 (61% W), 91 (85% O), 92 (55% O), 92 (65% W), 94 (67% W), 99 (63% W), 101 (66% O), 102 (67% W), 105 (69% W), 106 (69% O), 110 (55% W), 112 (74% W), 115 (51% W), 117 (56% O), 118 (75% W), 122 (73% W), 125 (78% W), 125 (61% W), 126 (55% W), 128 (66% W), 130 (61% W), 130 (75% W), 130 (75% W), 147 (78% O), 151 (66% W), 155 (73% O), 156 (70% O), 158 (95% O), 159 (61% W), 159 (61% W), 159 (52% O), 172 (84% O), 179 (73% O), 189 (84% O), 191 (85% O), 193 (75% O), 197 (82% O), 203 (88% O), 204 (81% O), 206 (78% O), 209 (76% O), 215 (89% O), 220 (91% O), 222 (83% O), 224 (79% O), 226 (83% O), 230 (91% O), 232 (90% O), 236 (86% O), 241 (90% O), 243 (91% O), 258 (79% O), 261 (95% O), 263 (83% O), 265 (97% O), 266 (76% O), 268 (76% O), 271 (91% O), 272 (80% O), 273 (82% O), 278 (79% O), 279 (91% O), 283 (80% O), 284 (87% O), 285 (79% O), 287 (92% O), 289 (82% O), 290 (77% O), 291 (88% O), 291 (79% O), 292 (88% O), 293 (87% O), 297 (90% O), 302 (85% O), 302 (92% O), 303 (87% O), 310 (79% O), 310 (83% O), 312 (88% O), 315 (94% O), 321 (92% O), 324 (80% O), 324 (88% O), 325 (85% O), 330 (88% O), 333 (86% O), 334 (92% O), 337 (81% O), 338 (88% O), 339 (83% O), 340 (78% O), 344 (92% O), 344 (85% O), 346 (73% O), 351 (96% O), 352 (88% O), 356 (79% O), 357 (89% O), 357 (70% O), 359 (97% O), 364 (80% O), 365 (91% O), 366 (95% O), 375 (76% O), 375 (88% O), 376 (95% O), 377 (79% O), 378 (88% O), 379 (82% O), 381 (88% O), 382 (94% O), 382 (79% O), 384 (96% O), 390 (86% O), 393 (83% O), 409 (65% Al), 409 (74% Al), 416 (59% Al), 417 (74% Al), 418 (71% Al), 418 (70% Al), 421 (67% Al), 425 (69% Al), 425 (59% Al), 425 (66% Al), 427 (57% Al), 430 (65% Al), 431 (53% Al), 434 (55% Al), 439 (58% Al), 450 (58% Al), 453 (71% Al), 457 (68% Al), 459 (74% Al), 461 (54% Al), 462 (72% Al), 483 (70% Al), 496 (72% Al), 498 (71% Al), 827 (89% O), 830 (90% O), 831 (89% O), 833 (89% O), 833 (89% O), 839 (89% O), 841 (89% O), 842 (89% O), 842 (89% O), 844 (90% O), 851 (89% O), 873 (90% O), 876 (90% O), 878 (90% O), 880 (90% O), 882 (91% O), 886 (91% O), 888 (91% O), 888 (90% O), 890 (91% O), 891 (91% O), 894 (90% O), 894 (91% O), 895 (91% O), 896 (90% O), 902 (91% O), 903 (91% O), 903 (91% O), 904 (91% O), 978 (92% O), 980 (94% O), 984 (96% O), 996 (96% O), 1002 (97% O), 1011 (96% O), 1013 (96% O), 1013 (97% O), 1016 (98% O), 1017 (98% O), 1020 (97% O), 1021 (97% O), 1021 (94% O), 1024 (93% O), 1030 (96% O), 1030 (97% O), 1033 (98% O), 1034 (95% O), 1036 (100% O). In a polar crystal these are the transverse frequencies.", "Each element's frequency in cm⁻¹, if one of its atoms moved in every primitive cell, all in step, with the other atoms held, as a root mean square over sites and directions: Al 405, W 315 and O 571. The root mean square of all the frequencies at Γ, with the three acoustic ones as zero, is 517 cm⁻¹."]}, "run_times": {"this_calculation": ["VASP, revTPSS forces in one displaced cell for Γ phonons, 51 runs (68 atoms, 8 k-points): 19 min to 2.0 h each on 16 vCPUs, summing to 32 h."]}}